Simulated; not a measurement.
{"property": "capture of carriers at a defect's level", "host": "4H-SiC", "formula": "SiC", "space_group": "P6_3mc", "defect": "Ti on a site of Si next to an interstitial C", "symbol": "Ti_Si–C_i", "level": "(-1/-2)", "lies_on": "the quasi-cubic site of Si", "method": "Every value is calculated by DFT, and not measured, in our plane-wave PAW DFT code. Each is under its method's name: the screened hybrid HSE06; DD-r²SCAN, which is r²SCAN with a share of 1/ε∞ = 0.151 of unscreened exact exchange; the middle-range hybrid HISS; or plain r²SCAN, whose gap is too narrow. The cell has 160 sites, on r²SCAN's lattice, with a shifted 2×2×2 k-mesh and smooth cutoffs centred on 390 eV (HSE06, DD-r²SCAN, HISS and r²SCAN). Each charge's start came from a search of many sites, shapes and spins in r²SCAN and HSE06, on an earlier build. HSE06 relaxed those starts. To find two states that a downhill path joins, one charge's structure is then given the other charge and relaxed. Each method relaxed both states at those spins, and followed each along the line through the minima, with closed shells kept unpolarised. Lower electronic states were searched for at both minima's structures, and not at the other points. The points take a looser SCF tolerance than the default, which moved a test's energy by under 0.2 meV. Where the carrier leaves its orbital on the defect, the difference of the two curves is extended as a straight line. Levels have Kumagai and Oba's correction (Phys. Rev. B 89, 195205), and count from that method's own band edges. The ions beyond the cell are added, as a second vibration that a point charge displaces, to the relaxation energies, Huang–Rhys factors, light, barriers and cross-sections. Cross-sections follow Alkauskas, Yan and Van de Walle (Phys. Rev. B 90, 075202), on each method's anharmonic curves. All take HSE06's electron–phonon coupling with the bands within 26 meV of the edge, uncorrected for the cell's charge, and a point charge's Sommerfeld factor at HSE06's harmonic mean mass. That analysis is by our own code. There is no spin–orbit coupling, dispersion term, vibrational entropy or narrowing of the gap by vibrations.", "lab_check": {"result": "This kind missed most of the marks that were set before it was compared with measurements. Only its levels passed. The figures are HSE06's, mostly for Si, Ge and GaN, and no gate oxide or silicon nitride was checked.", "levels": "Passed in HSE06 and DD-r²SCAN, and missed in the other two. 55 of 57 were found, and missed by 0.13 eV on average (10% of the gap), and by up to 0.67. DD-r²SCAN's missed by 0.13, HISS's by 0.18 and r²SCAN's by 0.28. Differences within a host missed by 0.14 eV, which is 90% of their mean size, though those over 0.2 eV had the right sign in 93% of pairs. The only three in oxides (Ga₂O₃ and ZnO) were all about 0.4 eV too shallow (34 to 71% of their depth). HSE06's gaps of GaN and AlN are 8% too narrow, and the other hybrids' 5 to 16% too wide. Oxides' gaps may be further off.", "relaxation_energies": "Missed. 20 were too large by 0.17 eV on average (53% of the measured mean), as an offset and not a factor, and the other hybrids' were larger still. In GaN about 0.07 eV of that comes from how the measured ones are defined. Changes within a host were good to 28%, and those over 0.1 eV had the right sign in 96% of pairs. Ten phonon energies were 37% too low, largely as they leave out the ions beyond the cell.", "light": "Missed. All 16 energies were too low, by 0.45 eV on average (17%; DD-r²SCAN's missed by 12% and HISS's by 11%) and by up to 1.3 in ZnO, though changes over 0.2 eV within a host all had the right sign. Ten widths in GaN were within 11% on average, but their order was unreliable.", "cross_sections": "Missed badly. 30 of 44 got a value. The 16 that release under three times their relaxation energy were off by a median factor of 10, and by up to 10⁵. The other 14 were off by a median factor of about 6,000, and by up to 10¹⁰ or more, nearly all too low, as were all 7 at attractive centres.", "barriers": "Missed. The cross-sections' own had a value for only 11, which missed by 0.02 eV on average, or as much as their size. Of the 16 classical barriers on the curves, 8 were under 0.1 eV, and the rest were 0.12 to 2.3 eV. So a high barrier or a small cross-section here doesn't show that the real capture is slow."}, "known_error": "A random sample, of 69 levels of 25 defects, was repeated in HSE06 in a cell about twice as large, at one k-point. In gaps over 2 eV the levels moved by 0.3% of the gap on average, the relaxation energies by 1.5% of their mean and the barriers by 5% of theirs. In narrower gaps those were 1.3%, 7% and 27%, the last mostly in a few cases. Cross-sections typically moved under twofold, but at worst by over 10⁵ (in Ge). By the later, fuller set of those repeats, about one in nine distances between the minima, and one in seven Huang–Rhys factors, moved by 10% or more. Searching 26 crossings in all coordinates changed their barriers by about 20% of their mean, and lowered 5 by over 0.1 eV. In a small cell, VASP's HSE06 repeated 172 sums of the two relaxation energies to 0.3% of their mean in the wider gaps, and to 0.5% in the narrower. In one more it ended in another electronic state, and was 55% higher. A barrier that rests on an extended curve is rough. Searching 61 defects again, with three times the random moves, found a lower state at 7 of their 183 stable charges (4%).", "definitions": "Q is the mass-weighted distance along the straight line from the higher charge's minimum (x = 0) to the lower's (x = 1). A charge's relaxation energy is its energy at the other's structure above its own minimum. Its phonon energy is from the cell's curvature along Q about that minimum, and its Huang–Rhys factor counts the phonons in its relaxation. A barrier on the curves is the least classical energy at which the two states meet, with the carrier at its band's edge. Tunnelling or a crossing off the line can make a real activation energy far lower, and a repulsive centre's field adds to it. Marcus's is (released − λ)²/4λ, for the mean relaxation energy λ, where the two are within twofold. A capture is inverted if it releases more than the final charge's relaxation energy. Light's energies are vertical ones, between the level and that band's edge. They're given where they lie in the gap and both charges keep the carrier on the defect, and don't show that it glows. A width is at half height, for a Gaussian. It takes one vibration along the line for all those in the cell, and so is narrower than they would give wherever soft and stiff ones both take part. A cross-section is for direct capture by many phonons alone, into one final structure, and is the coefficient over √(3kT/m), with the density-of-states mass. It leaves out capture through excited or hydrogen-like states, other vibrations, Auger capture and light, so a real one can be far larger. The carrier is taken to be in its band, though many oxides trap holes by themselves. A host's atom between the sites, with an empty site beside it, has sometimes just swung aside by about 1 Å, with its bonds whole. A small v is a vacancy.", "notes_with_values_in_HSE06_unless_they_name_another_method": ["Some of these results are doubtful; see the notes after them."], "band_gap_eV": {"HSE06": 3.14, "DD-r²SCAN": 3.5, "HISS": 3.68, "r²SCAN": 2.61}, "level_above_valence_band_eV": {"HSE06": 2.59, "DD-r²SCAN": 2.76, "HISS": 2.95, "r²SCAN": 2.21}, "distance_between_the_minima_u½Å": {"HSE06": 0.96, "DD-r²SCAN": 0.93, "HISS": 0.95, "r²SCAN": 0.92}, "longest_move_of_an_atom_Å": {"HSE06": 0.1, "DD-r²SCAN": 0.1, "HISS": 0.1, "r²SCAN": 0.09}, "part_of_each_relaxation_energy_from_ions_beyond_the_cell_eV": 0.09, "states": [{"charge": -1, "net_spin_μB": 1, "structure_in_HSE06": "One Ti lies on a 4-fold site of Si, with 5 C at 1.97 to 2.05 Å. One C lies 0.72 Å from a 4-fold site of C, with 1 C at 1.38 Å, 2 Si at 1.74 to 1.94 Å and 1 Ti at 1.97 Å. Those two atoms are 1.97 Å apart. Of the host's other atoms, these have drawn apart: C–Si from 1.88 to 2.83 Å.", "relaxation_energy_eV": {"HSE06": 0.49, "DD-r²SCAN": 0.5, "HISS": 0.55, "r²SCAN": 0.44}, "phonon_energy_meV": {"HSE06": 61, "DD-r²SCAN": 64, "HISS": 66, "r²SCAN": 60}, "Huang_Rhys_factor": {"HSE06": 7.2, "DD-r²SCAN": 7.2, "HISS": 7.8, "r²SCAN": 6.6}}, {"charge": -2, "net_spin_μB": 0, "structure_in_HSE06": "One Ti lies on a 4-fold site of Si, with 5 C at 1.95 to 2.07 Å. One C lies 0.78 Å from a 4-fold site of C, with 1 C at 1.46 Å, 2 Si at 1.73 to 1.85 Å and 1 Ti at 1.95 Å. Those two atoms are 1.95 Å apart. Of the host's other atoms, these have drawn apart: Si–C from 1.88 to 2.87 Å.", "relaxation_energy_eV": {"HSE06": 0.46, "DD-r²SCAN": 0.47, "HISS": 0.53, "r²SCAN": 0.41}, "phonon_energy_meV": {"HSE06": 59, "DD-r²SCAN": 62, "HISS": 65, "r²SCAN": 58}, "Huang_Rhys_factor": {"HSE06": 7.0, "DD-r²SCAN": 7.0, "HISS": 7.5, "r²SCAN": 6.3}}], "electron_capture": {"reaction": "Ti_Si–C_i(-1) + e⁻ → Ti_Si–C_i(-2)", "centre": "repulsive", "energy_released_eV": {"HSE06": 0.56, "DD-r²SCAN": 0.75, "HISS": 0.73, "r²SCAN": 0.4}, "barrier_on_the_curves_eV": {"HSE06": 0.01, "DD-r²SCAN": 0.05, "HISS": 0.02, "r²SCAN": 0.0}, "Marcus's_barrier_eV": {"HSE06": 0.0, "DD-r²SCAN": 0.03, "HISS": 0.02, "r²SCAN": 0.0}, "emitted_light_eV": {"HSE06": 0.1, "DD-r²SCAN": 0.27, "HISS": 0.2}, "absorbed_light_that_frees_the_carrier_eV": {"HSE06": 1.04, "DD-r²SCAN": 1.24, "HISS": 1.28, "r²SCAN": 0.84}, "direct_multiphonon_cross_section_at_300_K_cm²": {"HSE06": 2.6e-16, "DD-r²SCAN": 1.3e-16, "HISS": 1.9e-16, "r²SCAN": 2.8e-16}, "its_range_among_the_hybrids_in_decades": 0.3, "in_HSE06": {"coupling_eV_per_u½Å": 0.11, "coupling_taken_at": "Ti_Si–C_i(-2)", "Sommerfeld_factor_at_300_K": 0.014, "coefficient_at_300_K_cm³_per_s": 5.2e-09, "cross_section_cm²": {"150 K": 7.7e-17, "450 K": 4.4e-16}, "its_activation_energy_near_300_K_eV": 0.04}}, "hole_capture": {"reaction": "Ti_Si–C_i(-2) + h⁺ → Ti_Si–C_i(-1)", "centre": "attractive", "energy_released_eV": {"HSE06": 2.59, "DD-r²SCAN": 2.76, "HISS": 2.95, "r²SCAN": 2.21}, "barrier_rests_on_an_extended_curve_in": "HSE06, DD-r²SCAN, HISS and r²SCAN", "barrier_on_the_curves_eV": {"HSE06": "over 2.5", "DD-r²SCAN": "over 2.5", "HISS": "over 2.5"}, "Marcus's_barrier_eV": {"HSE06": 2.36, "DD-r²SCAN": "over 2.5", "HISS": "over 2.5", "r²SCAN": 1.86}, "emitted_light_eV": {"HSE06": 2.1, "DD-r²SCAN": 2.26, "HISS": 2.4, "r²SCAN": 1.76}, "its_width_at_0_K_eV": {"HSE06": 0.44, "DD-r²SCAN": 0.45, "HISS": 0.47, "r²SCAN": 0.42}, "absorbed_light_that_frees_the_carrier_eV": {"HSE06": 3.04, "DD-r²SCAN": 3.23, "HISS": 3.48}, "doubts_on_the_cross_section": "In HSE06 the capture releases over three times its relaxation energy, where one vibration gives far too little, and other routes usually take over. An attractive centre often captures much faster through its hydrogen-like states.", "direct_multiphonon_cross_section_at_300_K_cm²": {"HSE06": "under 1e-24", "DD-r²SCAN": "under 1e-24", "HISS": "under 1e-24", "r²SCAN": 1.1e-23}, "in_HSE06": {"coupling_eV_per_u½Å": 0.022, "coupling_taken_at": "Ti_Si–C_i(-1)", "Sommerfeld_factor_at_300_K": 27.0}}, "agreement_between_methods": {"the_level_lies": {"in the gap's upper half": "HSE06, DD-r²SCAN, HISS and r²SCAN"}, "the_lower_barrier_on_the_curves_is": {"the electron's": "HSE06, DD-r²SCAN, HISS and r²SCAN"}, "the_electron's_capture_is": {"inverted": "HSE06, DD-r²SCAN and HISS", "not inverted": "r²SCAN"}, "the_hole's_capture_is": {"inverted": "HSE06, DD-r²SCAN, HISS and r²SCAN"}, "range_of_λ_among_the_hybrids_as_percent_of_its_mean": 13}, "atoms_in_HSE06": {"orbital_that_takes_the_carrier": "By Löwdin's projections at x = 0.5 and one k-point, which can make like atoms differ, it has 25% on C1 (mostly p), 25% on C2 (mostly p), 6% on C7 (mostly p), 6% on C6 (mostly p) and 6% on Ti1 (mostly d), and 5% on the half of the atoms that is furthest from the defect.", "bonds_and_near_distances_that_change_most_Å_from_-1_to_-2": ["Si2–C1 1.941 → 1.860", "Si2–C2 1.935 → 1.854", "C2–C1 1.382 → 1.462", "Si2–C7 1.914 → 1.948", "Si2–C6 1.913 → 1.945", "Si3–C7 1.877 → 1.850"], "columns": "atom | place at x = 0, in Å from the defect's middle | move to x = 1, in Å | moments at x = 0 and 1, in μB | Bader charges likewise", "nearest_atoms": ["Ti1 | -0.35 0.86 0.34 | 0.00 -0.02 0.03 | 0.05 0.00 | 1.82 1.81", "C1 | 0.35 -0.86 -0.34 | 0.04 0.07 -0.06 | 0.22 0.00 | -1.56 -1.80", "C2 | -1.03 -0.87 -0.35 | -0.04 0.07 -0.06 | 0.22 0.00 | -1.57 -1.81", "Si1 | 1.46 -1.95 0.44 | -0.04 0.05 0.00 | 0.04 0.00 | 2.89 2.88", "Si2 | -0.35 -0.94 -2.15 | 0.00 -0.01 0.05 | 0.09 0.00 | 2.87 2.91", "C3 | -2.05 1.79 -0.28 | 0.00 0.01 0.00 | 0.01 0.00 | -2.70 -2.73", "C4 | 1.36 1.80 -0.28 | 0.00 0.01 0.01 | 0.01 0.00 | -2.70 -2.73", "C5 | -0.35 0.78 2.39 | 0.00 0.00 0.03 | 0.00 0.00 | -2.69 -2.72", "C6 | 1.20 -1.89 -2.76 | 0.00 -0.02 -0.04 | 0.05 0.00 | -2.82 -2.85", "C7 | -1.90 -1.89 -2.76 | 0.00 -0.02 -0.04 | 0.05 0.00 | -2.82 -2.84", "Si3 | -1.89 -1.89 -4.64 | 0.00 -0.01 -0.01 | 0.01 0.00 | 2.86 2.87"]}, "curves_in_HSE06": {"columns": "x | Q in u½Å | the cell's energy in eV above its own minimum, of Ti_Si–C_i(-1) | of Ti_Si–C_i(-2). Brackets mark a point that the curve leaves out, as one charge's electrons are changing their state there or before it, and a dash one that wasn't obtained.", "points": ["-2.48 | -2.37 | 2.551 | (3.726)", "-1.81 | -1.74 | 1.398 | (2.634)", "-1.20 | -1.14 | 0.604 | 1.678", "-0.59 | -0.56 | 0.144 | 0.907", "0.00 | 0.00 | 0.000 | 0.369", "0.25 | 0.24 | 0.025 | 0.209", "0.50 | 0.48 | 0.101 | 0.094", "0.75 | 0.72 | 0.226 | 0.023", "1.00 | 0.96 | 0.398 | 0.000", "1.61 | 1.54 | 1.009 | 0.143", "2.25 | 2.15 | 1.915 | 0.602", "2.90 | 2.78 | 3.071 | 1.399", "3.59 | 3.44 | (4.488) | 2.594"]}, "host_crystal": {"primitive_cell_Å": ["3.0779 0.0000 0.0000", "-1.5390 2.6655 0.0000", "0.0000 0.0000 10.0772"], "supercell_matrix": [[0, 4, 0], [2, -1, -1], [-5, -2, 0]], "nearest_image_Å": 12.3, "means_over_directions_in_r²SCAN": {"optical_permittivity": 6.64, "static_permittivity": 10.0, "mean_longitudinal_optical_phonon_meV": 121}, "masses_of_one_band_and_valley_in_HSE06": {"electron": {"density_of_states": 0.35, "harmonic_mean": 0.34}, "hole": {"density_of_states": 1.6, "harmonic_mean": 0.68}}}, "notes_on_the_results": {"notes_with_values_in_HSE06_unless_they_name_another_method": ["This Ti_Si–C_i(-1) lies 0.07 eV above the lowest that was found at that charge, and so is metastable. The level between the two charges' lowest states is at 2.66 eV from the valence band's edge."]}, "run_times": ["HSE06 relaxation and search for lower electronic states in our DFT code, 4 runs (161 atoms): 22 to 47 s each on one H100.", "HSE06 in our DFT code: both charges' relaxations, the points of both curves, and the searches for lower electronic states (161 atoms): 194 s on one H100.", "HSE06 relaxation of the perfect supercell, and band edges in the primitive cell, in our DFT code (160 atoms): 12 s on one H200.", "HSE06 electron–phonon couplings with the band edges in our DFT code (161 atoms): 100 s on one H100.", "DD-r²SCAN in our DFT code: both charges' relaxations, the points of both curves, and the searches for lower electronic states (161 atoms): 217 s on one H100.", "DD-r²SCAN relaxation of the perfect supercell, and band edges in the primitive cell, in our DFT code (160 atoms): 15 s on one H100.", "HISS in our DFT code: both charges' relaxations, the points of both curves, and the searches for lower electronic states (161 atoms): 250 s on one H100.", "HISS relaxation of the perfect supercell, and band edges in the primitive cell, in our DFT code (160 atoms): 33 s on one H200.", "r²SCAN in our DFT code: both charges' relaxations, the points of both curves, and the searches for lower electronic states (161 atoms): 998 s on 32 vCPUs (AMD EPYC 9755).", "r²SCAN relaxation of the perfect supercell, and band edges in the primitive cell, in our DFT code (160 atoms): 17 s on 32 vCPUs (AMD EPYC)."]}